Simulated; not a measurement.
{"formula": "Cs2AgF6", "space_group": "I4/mmm", "property": "relaxed structure and formation energy", "method": {"name": "r²SCAN", "program": "dft", "known_error": "On oxides and halides in our tests, it missed measured formation enthalpies by 0.07 eV per atom and volumes by 1% on average. Its competing phases and elements may have used any of our builds. Put on one zero, their energies agreed within 0.13 meV per atom in nine of ten, but about one magnetic run in fifty ended in another state."}, "notes": ["The hull is built from a list of measured and predicted phases of these elements, in the same method. Most of those were relaxed by a learned potential and then loosely by DFT, which in a few left the potential's cell as it was.", "In our tests the cohesive energies of 22 transition metals missed by 0.4 eV per atom on average, and a compound carries its elements' errors in proportion.", "A label such as F1 counts that element's sites, in the structure's order.", "The formation energy is relative to bcc Cs, fcc Ag and F₂ molecules.", "Its gap is called direct or indirect in the zone of the magnetic cell, which is twice as large as the crystal's primitive cell and folds its bands.", "r²SCAN can choose the wrong magnetic order, or give one to a crystal that really has none."], "caution": "Some of these results are doubtful; see the notes after them.", "structure": {"cell": {"a": 6.25, "c": 9.512}, "sites": [["Cs", "4d", 0, 0.5, 0.25], ["Ag", "2a", 0, 0, 0], ["F", "4e", 0, 0, 0.2205], ["F", "8h", 0.218, 0.218, 0]], "relaxed_in": "r²SCAN", "before_relaxation": {"source": "a calculated one from the Materials Project", "space_group": "Fm-3m", "cell": {"a": 8.984}, "sites": [["Cs", "8c", 0.25, 0.25, 0.25], ["Ag", "4a", 0, 0, 0], ["F", "24e", 0.2209, 0, 0]]}}, "values": {"formation_energy_eV_per_atom": -2.032, "energy_above_hull_meV_per_atom": 0, "cohesive_energy_eV_per_atom": 3.09, "band_gap_eV": 0.66, "gap_is_direct": false, "least_direct_gap_eV": 0.68, "density_g_per_cm3": 4.36, "volume_Å3_per_atom": 20.64, "magnetic_order": "antiferromagnetic", "kind_of_order_is_decided_in_this_method": false, "net_moment_μB_per_formula_unit": 0.0, "dimensions_of_bonding": 3, "is_polar": false, "nearest_neighbours_Å": {"Ag–F": 1.93, "Cs–F": 3.14}, "neighbours": {"Cs": "12 F (4 at 3.14 and 8 at 3.26 Å) [CsF₁₂ cuboctahedron]", "Ag": "6 F (4 at 1.93 and 2 at 2.10 Å) [AgF₆ octahedron]", "F1": "1 Ag at 2.10 Å and 4 Cs at 3.14 Å", "F2": "1 Ag at 1.93 Å and 4 Cs at 3.26 Å"}, "shortest_distances_of_other_pairs_Å": {"Cs–Ag": 3.93}, "lowest_mixture_of_other_formulas": [{"formula": "Cs3AgF7", "space_group": "P4/mbm", "share_of_atoms": 0.611, "formation_energy_eV_per_atom": -2.184, "structure_is_by_analogy": true}, {"formula": "CsAgF6", "space_group": "R-3", "share_of_atoms": 0.222, "formation_energy_eV_per_atom": -1.531, "structure_is_from": "our own calculations"}, {"formula": "CsAgF4", "space_group": "P2_1/c", "share_of_atoms": 0.167, "formation_energy_eV_per_atom": -1.933, "structure_is_by_analogy": true}], "energy_above_that_mixture_meV_per_atom": -35}, "notes_on_the_results": {"notes": ["A learned potential took the first steps in at least one of the crystal's relaxations, and DFT finished the one that gave this structure. The crystal may be unstable against a distortion of lower symmetry.", "The starting structure has space group Fm-3m with 9 atoms in the primitive cell.", "Another structure of this formula, one from our own calculations in space group C2/m, lies 1 meV per atom below the crystal, which counts as a tie, and its volume is about 9% smaller.", "The magnetic order is undecided, since the lowest states are too close to rank with confidence.", "Against the structure on which the magnetic orders were first compared, the change to the lowest one's structure strains the crystal by up to 5.2%.", "Without a U, the gap in r²SCAN of a compound with moments on an open d shell can be several times too narrow.", "The search for the ground state also went on from the structure and moments of another calculation of this crystal, which had ended lower than its usual starts, and whose times aren't counted here. That calculation began from its own structure, in space group I4/mmm, which may have been a measured one."]}, "run_times": {"relaxation_and_ground_state": ["The learned potential PET-MAD, first guess at the structure, which DFT may not use (9 atoms): 21 s on 4 vCPUs (AMD EPYC).", "r²SCAN single point, 18 runs: from 5 s (9 atoms, 5×5×5 k-mesh, light settings) to 20 s (9 atoms, 8×8×8 k-mesh, spin-polarised) on 4 vCPUs, summing to 3.5 min.", "r²SCAN single point, 2 runs (spin-polarised): 8 s (18 atoms, 108 k-points) and 16 s (36 atoms, 64 k-points, light settings) on 16 vCPUs (AMD EPYC).", "r²SCAN relaxation, 2 runs (9 atoms, spin-polarised): 7 s (6×6×6 k-mesh, 5 steps) and 12 s (192 k-points, 9 steps) on 16 vCPUs.", "r²SCAN single point, 5 runs (18 atoms, 100 k-points, spin-polarised): 24 to 34 s each on 4 vCPUs (Intel Xeon), summing to 2.3 min.", "r²SCAN relaxation, 2 runs (18 atoms, 75 k-points, spin-polarised, 2 steps): 16 to 39 s each on 4 vCPUs (Intel Xeon).", "r²SCAN single point with band energies, 2 runs (18 atoms, 100 k-points, spin-polarised): 36 s (bands at 13 k-points) and 44 s (bands at 60 k-points) on 4 vCPUs (Intel Xeon).", "Together these used 45 vCPU-minutes."]}}